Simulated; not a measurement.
{"material": "amorphous SiO₂/largely crystalline HfO₂ with an oxide layer of 75% Pa and 25% B", "family": "dipole layers between amorphous silica and largely crystalline hafnia", "design": {"dopant": "B", "codopant": "Pa", "share": 75}, "added_cations_1e14_per_cm2": {"B": 1.81, "Pa": 5.44}, "method": "Learned potentials made this structure. NEP89 quenched the two films, and PET-MAD relaxed them, and then, with every mass set to 25 u, melted the middle of the stack at 5000 K, held it at 3200 K for 4.5 ps, cooled it to 1400 K in 9 ps and then to 100 K, and relaxed it. r²SCAN at 500 eV (PAW, Γ point, dipole correction) then relaxed it for up to 12 steps, towards 0.12 eV/Å. Atoms tagged 0 stayed where the potentials put them, and those tagged 2 moved as one body. The undoped stacks' and crystalline oxides' values were calculated beforehand in the DFT code, with the same PAW files. A threshold shift is the vacuum step of a blank, which is the same stack with a layer of HfO₂, less this stack's.", "check_against_measurements": "This method missed its check: for six elements, differences between mean shifts were 0.32 V off, where 0.25 was allowed and predicting no change gives 0.44. That supports a large change's direction, and not its size. The other quantities are unchecked. No measured shift was compared for B. No measured shift was compared for Pa.", "limits": "There is no silicon channel, gate metal or fixed charge, and the layer was put at the interface by hand. The potentials have no explicit long-range electrostatics. PET-MAD's energies favour large dipoles more than r²SCAN's do, so it probably exaggerates differences between layers. The slab's free faces can set its gap. The melt's height is fixed by an assumed volume for each oxide, which the added thickness mostly repeats.", "note": "This is one small glass. Its step scatters from glass to glass by 0.6 to 1.2 V, depending on the layer, so only the mean of many is a prediction. A state's shares are as the DFT code divides it among the atoms, and another division would give other shares.", "zero_of_the_shifts": "The blank only adds HfO₂ to HfO₂, which should shift nothing, yet its vacuum step lies 0.26 ± 0.05 V from that of the stack with no layer, for an unknown cause. So the zero of these shifts is unsure by about that much, and those from the blank were mostly more negative than the measured ones. This layer's mean shift is negative from the blank and positive from the stack with no layer, so the calculation doesn't show which way it moves a threshold.", "threshold_shift_of_all_cells_V": {"mean": -0.244, "standard_error": 0.064, "cells": 126, "mean_from_the_stack_with_no_layer": 0.022}, "r2SCAN": {"vacuum_step_hafnia_less_silica_eV": -1.067, "slab_gap_eV": 2.971, "highest_filled_state_shares": {"O": 0.95, "Si": 0.0, "Hf": 0.05, "B": 0.0, "Pa": 0.0}, "lowest_empty_state_shares": {"O": 0.11, "Si": 0.0, "Hf": 0.01, "B": 0.0, "Pa": 0.88}, "threshold_shift_V": 0.151, "largest_force_left_eV_per_angstrom": 0.201, "dopants": {"B": {"effective_coordination_number": 3.0, "oxygen_bond_angstrom": 1.377, "share_of_its_oxygens_on_Si": 0.33, "share_of_its_oxygens_on_Hf": 0.5}, "Pa": {"effective_coordination_number": 5.64, "oxygen_bond_angstrom": 2.189, "share_of_its_oxygens_on_Si": 0.17, "share_of_its_oxygens_on_Hf": 0.8}}, "Si_O_Si_bridges": 43, "oxygens_on_one_Si": 10, "O_O_bonds": 0}, "structure_from_the_learned_potentials": {"cell_angstrom": [10.5, 10.5, 30.0], "elements": "O O O O O O O O O O Si O O Si O Si O Si Si Si O O Si O Si Si O O O O O O O O O Si Si Si Si O O O O Si Si Si Si O O O O O O Si O Si Si Si O Si Si O O O Si O O O O O O O O O Hf O O Hf O O O O Hf Hf O Hf Hf O O O O O O O Hf Hf Hf O O O Hf O O O O Hf O O O O O Hf Hf O O O O Hf O O O Hf Hf O O Hf Hf O O O Hf O Hf O O Hf Hf O Hf O Hf O O O B O O B Pa Pa O O Pa O O O O O Pa O Pa O O O O O O Pa O O", "tags": "11111101011001100110110011000111111010000000110010101101010001010100000021221212222211112112111112211221111222121222221121212211222221111121221111111111111111111111111111", "positions_angstrom": [[1.631, 5.213, 12.058], [3.541, 6.449, 13.437], [0.569, 7.916, 16.88], [1.135, 0.531, 10.352], [9.701, 5.09, 11.295], [0.546, 2.828, 11.562], [4.453, 9.65, 6.983], [8.981, 9.507, 15.398], [8.537, 1.467, 6.534], [8.44, 7.27, 10.565], [3.238, 5.437, 12.212], [7.376, 3.233, 5.222], [0.946, 4.693, 7.223], [3.603, 2.375, 12.749], [5.77, 10.483, 10.722], [6.876, 3.673, 9.145], [5.668, 2.308, 6.746], [5.722, 1.283, 14.427], [1.563, 2.089, 10.535], [7.638, 4.477, 6.262], [7.453, 4.774, 10.161], [6.96, 2.125, 9.663], [7.037, 1.801, 6.007], [3.736, 7.984, 9.042], [9.47, 3.295, 14.858], [10.321, 10.247, 9.784], [4.227, 7.091, 6.635], [0.634, 2.072, 6.815], [2.06, 8.692, 7.117], [9.459, 7.692, 12.934], [3.764, 4.007, 12.853], [3.913, 5.877, 10.764], [7.319, 9.002, 12.274], [3.027, 2.085, 11.252], [7.86, 3.604, 14.873], [10.15, 5.696, 7.247], [5.858, 9.155, 11.633], [1.544, 3.213, 7.553], [5.978, 0.838, 9.394], [6.539, 0.26, 5.63], [0.088, 8.867, 8.949], [5.784, 6.479, 8.612], [7.687, 3.846, 7.76], [4.573, 2.698, 7.872], [8.709, 8.407, 11.704], [4.741, 6.949, 9.812], [0.469, 8.68, 7.367], [9.09, 5.178, 6.122], [5.639, 7.799, 10.811], [5.279, 3.87, 8.787], [3.718, 7.696, 15.764], [10.352, 9.984, 6.591], [7.172, 0.613, 14.237], [8.552, 0.562, 15.111], [9.738, 0.863, 8.722], [0.286, 4.31, 12.161], [5.798, 6.813, 7.005], [8.775, 5.745, 10.174], [4.536, 1.378, 8.828], [9.944, 0.983, 7.121], [3.575, 8.362, 7.453], [9.433, 9.721, 11.025], [6.461, 5.6, 6.176], [4.618, 0.33, 15.137], [6.073, 9.755, 6.846], [5.847, 2.49, 15.561], [9.519, 5.755, 8.74], [6.605, 8.215, 6.694], [3.15, 3.108, 7.212], [6.627, 10.364, 8.262], [1.504, 2.949, 9.14], [10.481, 7.232, 6.85], [4.642, 1.448, 22.961], [10.183, 4.141, 13.667], [1.139, 8.169, 24.351], [1.137, 9.423, 22.768], [4.737, 0.986, 19.923], [6.388, 5.585, 23.25], [4.563, 3.422, 18.773], [1.142, 6.698, 22.963], [6.388, 4.21, 24.721], [8.136, 9.425, 22.768], [9.889, 5.586, 23.251], [4.641, 2.918, 24.352], [2.846, 5.955, 17.364], [1.263, 4.184, 20.529], [9.822, 6.682, 19.545], [2.917, 5.429, 21.062], [8.139, 6.701, 22.961], [9.246, 10.111, 18.767], [1.582, 3.035, 18.604], [1.142, 4.172, 22.771], [6.233, 5.673, 21.158], [8.174, 2.261, 19.085], [1.306, 4.567, 17.052], [0.876, 9.49, 20.688], [8.164, 9.42, 20.509], [2.891, 1.77, 24.778], [2.889, 4.211, 24.729], [2.829, 10.343, 21.089], [8.326, 3.814, 20.557], [9.884, 1.772, 24.778], [2.891, 7.022, 24.779], [2.917, 2.914, 20.848], [1.282, 5.794, 15.322], [4.612, 4.278, 20.586], [8.34, 7.807, 18.644], [6.388, 9.462, 24.726], [8.14, 1.453, 22.952], [4.639, 6.7, 22.959], [2.789, 3.645, 15.963], [9.887, 0.335, 23.251], [2.866, 1.529, 19.404], [6.388, 7.019, 24.778], [9.889, 7.021, 24.777], [4.645, 9.424, 22.766], [4.636, 4.173, 22.77], [2.889, 0.336, 23.251], [6.516, 8.033, 16.765], [6.57, 10.496, 21.2], [1.138, 1.448, 22.968], [4.82, 9.602, 20.619], [4.641, 8.169, 24.35], [10.16, 2.884, 20.385], [2.889, 9.462, 24.72], [8.139, 2.919, 24.347], [2.698, 1.543, 15.953], [6.386, 3.15, 20.563], [8.139, 4.177, 22.765], [6.394, 1.768, 24.775], [8.138, 8.17, 24.352], [9.888, 4.213, 24.722], [6.391, 0.333, 23.25], [1.28, 0.289, 19.138], [9.956, 5.361, 21.138], [7.918, 9.348, 17.322], [3.561, 5.668, 15.385], [6.64, 10.306, 18.552], [1.139, 2.921, 24.355], [8.18, 0.964, 16.67], [2.89, 5.583, 23.255], [9.884, 9.463, 24.723], [0.68, 5.34, 18.849], [5.123, 1.827, 13.02], [6.918, 3.332, 15.829], [4.69, 9.245, 12.738], [1.36, 8.48, 13.889], [6.033, 6.683, 20.226], [6.919, 6.084, 17.261], [3.26, 9.202, 14.285], [8.726, 6.474, 15.985], [9.774, 0.15, 21.156], [10.059, 1.612, 18.286], [2.672, 1.644, 13.87], [5.482, 6.174, 19.076], [9.658, 8.116, 20.957], [6.28, 8.008, 20.519], [1.186, 7.901, 19.5], [6.022, 1.926, 18.469], [3.923, 8.774, 18.982], [10.295, 7.391, 14.896], [9.577, 1.681, 14.534], [8.308, 5.23, 19.141], [2.368, 9.925, 16.052], [5.463, 5.473, 15.844], [10.096, 3.667, 16.318], [3.784, 1.299, 17.588], [2.472, 8.135, 17.682], [0.832, 1.362, 16.702], [7.042, 3.734, 17.126]]}, "structure_after_r2SCAN": {"cell_angstrom": [10.5, 10.5, 30.0], "elements": "O O O O O O O O O O Si O O Si O Si O Si Si Si O O Si O Si Si O O O O O O O O O Si Si Si Si O O O O Si Si Si Si O O O O O O Si O Si Si Si O Si Si O O O Si O O O O O O O O O Hf O O Hf O O O O Hf Hf O Hf Hf O O O O O O O Hf Hf Hf O O O Hf O O O O Hf O O O O O Hf Hf O O O O Hf O O O Hf Hf O O Hf Hf O O O Hf O Hf O O Hf Hf O Hf O Hf O O O B O O B Pa Pa O O Pa O O O O O Pa O Pa O O O O O O Pa O O", "tags": "11111101011001100110110011000111111010000000110010101101010001010100000021221212222211112112111112211221111222121222221121212211222221111121221111111111111111111111111111", "positions_angstrom": [[1.693, 5.484, 11.74], [3.64, 6.593, 13.241], [0.716, 8.516, 17.121], [1.093, 0.567, 10.398], [9.692, 5.016, 11.288], [0.751, 2.957, 11.634], [4.453, 9.65, 6.983], [9.148, 10.206, 15.339], [8.537, 1.467, 6.534], [8.51, 7.252, 10.671], [3.28, 5.588, 12.048], [7.376, 3.233, 5.222], [0.946, 4.693, 7.223], [3.726, 2.543, 12.528], [5.851, 10.504, 10.738], [6.876, 3.673, 9.145], [5.668, 2.308, 6.746], [6.032, 1.884, 14.103], [1.586, 2.11, 10.534], [7.638, 4.477, 6.262], [7.447, 4.797, 10.148], [6.963, 2.127, 9.651], [7.037, 1.801, 6.007], [3.736, 7.984, 9.042], [9.794, 3.889, 14.847], [10.314, 10.259, 9.778], [4.227, 7.091, 6.635], [0.634, 2.072, 6.815], [2.06, 8.692, 7.117], [9.681, 7.969, 12.972], [3.725, 4.134, 12.605], [4.022, 5.89, 10.64], [7.362, 8.983, 12.35], [3.096, 2.008, 11.145], [8.224, 4.29, 14.643], [10.15, 5.696, 7.247], [5.929, 9.187, 11.655], [1.544, 3.213, 7.553], [5.978, 0.838, 9.394], [6.539, 0.26, 5.63], [0.088, 8.867, 8.949], [5.784, 6.479, 8.612], [7.687, 3.846, 7.76], [4.573, 2.698, 7.872], [8.772, 8.455, 11.743], [4.797, 7.012, 9.785], [0.469, 8.68, 7.367], [9.09, 5.178, 6.122], [5.678, 7.863, 10.799], [5.279, 3.87, 8.787], [3.854, 8.362, 15.513], [10.352, 9.984, 6.591], [7.513, 1.297, 13.832], [8.687, 1.232, 14.968], [9.738, 0.863, 8.722], [0.463, 4.495, 12.079], [5.798, 6.813, 7.005], [8.788, 5.738, 10.187], [4.536, 1.378, 8.828], [9.944, 0.983, 7.121], [3.575, 8.362, 7.453], [9.374, 9.771, 10.982], [6.461, 5.6, 6.176], [5.089, 0.922, 15.004], [6.073, 9.755, 6.846], [6.08, 3.302, 14.938], [9.519, 5.755, 8.74], [6.605, 8.215, 6.694], [3.15, 3.108, 7.212], [6.627, 10.364, 8.262], [1.504, 2.949, 9.14], [10.481, 7.232, 6.85], [5.102, 2.499, 22.706], [10.674, 4.55, 13.673], [1.6, 9.22, 24.096], [1.598, 10.474, 22.513], [5.167, 2.085, 19.822], [6.849, 6.635, 22.995], [4.921, 4.421, 18.559], [1.602, 7.748, 22.708], [6.848, 5.261, 24.466], [8.596, 10.476, 22.513], [10.35, 6.637, 22.996], [5.102, 3.968, 24.097], [3.218, 6.635, 17.201], [1.649, 5.195, 20.336], [10.271, 7.735, 19.09], [3.336, 6.464, 20.798], [8.6, 7.751, 22.706], [9.439, 11.113, 18.483], [1.909, 3.882, 18.461], [1.603, 5.223, 22.516], [6.797, 6.633, 20.918], [8.567, 3.302, 18.784], [1.581, 5.333, 16.878], [1.345, 10.402, 20.497], [8.57, 10.405, 20.306], [3.352, 2.821, 24.523], [3.35, 5.262, 24.474], [3.286, 11.368, 20.834], [8.747, 4.88, 20.303], [10.345, 2.822, 24.523], [3.352, 8.072, 24.524], [3.321, 3.95, 20.649], [1.424, 6.595, 15.276], [5.014, 5.347, 20.326], [8.571, 8.715, 18.416], [6.849, 10.512, 24.471], [8.6, 2.504, 22.697], [5.1, 7.751, 22.704], [3.044, 4.381, 15.727], [10.348, 1.386, 22.996], [3.28, 2.488, 19.293], [6.849, 8.07, 24.523], [10.35, 8.072, 24.522], [5.106, 10.475, 22.511], [5.097, 5.223, 22.515], [3.35, 1.386, 22.996], [6.712, 8.78, 16.531], [7.052, 11.561, 20.966], [1.599, 2.499, 22.713], [5.314, 10.622, 20.289], [5.102, 9.22, 24.095], [10.532, 3.87, 20.214], [3.35, 10.513, 24.465], [8.6, 3.97, 24.092], [3.044, 2.316, 15.896], [6.794, 4.174, 20.243], [8.6, 5.228, 22.51], [6.854, 2.819, 24.52], [8.599, 9.22, 24.097], [10.348, 5.264, 24.467], [6.852, 1.383, 22.995], [1.66, 1.218, 18.986], [10.361, 6.405, 20.836], [7.919, 10.201, 17.209], [3.882, 6.324, 15.207], [6.742, 11.051, 18.554], [1.6, 3.972, 24.1], [7.988, 1.678, 16.394], [3.351, 6.634, 23.0], [10.345, 10.513, 24.468], [1.066, 6.218, 18.622], [5.28, 2.084, 12.678], [7.142, 4.032, 15.439], [4.773, 9.365, 12.759], [1.512, 9.28, 13.985], [6.472, 7.673, 20.061], [7.21, 6.863, 17.069], [3.48, 10.013, 14.239], [8.956, 7.122, 15.892], [10.233, 1.132, 20.861], [10.488, 2.471, 18.297], [2.926, 1.888, 13.81], [5.819, 7.148, 18.957], [10.11, 9.106, 20.578], [6.695, 8.98, 20.386], [1.763, 8.749, 19.437], [6.425, 2.94, 18.35], [4.253, 9.717, 18.789], [10.505, 8.198, 14.946], [9.866, 2.269, 14.605], [8.719, 6.177, 18.78], [2.805, 10.612, 16.141], [5.778, 6.288, 15.61], [10.326, 4.331, 16.328], [4.208, 2.224, 17.468], [2.88, 8.782, 17.586], [1.229, 2.175, 16.59], [7.143, 4.433, 16.753]]}, "run_times": ["melt and quench of 2 cells with the learned potential PET-MAD, 64 runs (170 atoms): 2,174 to 5,826 s each on 4 vCPUs (AMD EPYC, Intel Xeon).", "r²SCAN relaxation, 128 runs (170 atoms): 224 to 2,794 s each on 16 vCPUs (AMD EPYC, Intel Xeon).", "HSE06 single point, 4 runs (170 atoms): 547 to 1,471 s each on 16 vCPUs (AMD EPYC, Intel Xeon)."]}